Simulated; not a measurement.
{"formula": "La3BC2Br2", "space_group": "Pnma", "property": "Bader charges", "method": {"name": "r²SCAN, with Bader's analysis of the density", "program": "our DFT code", "known_error": "In our tests on over 100 crystals, our DFT code's and VASP's mean charges of an element differed by 0.01 e in the median, and by about 0.3 e at most, in perchlorates, where our DFT code's match a calculation with all the electrons."}, "notes": ["Sites are numbered by element in the order of the structure's list, and are given only where an element's atoms differ by 0.05 e or more.", "A Bader charge is not an oxidation state: in a salt it's usually smaller, and in an alloy it also counts how the atoms share the space.", "Our own script averages the atoms' charges, and gives any maximum of the density on a bond between two like atoms of a non-metal or metalloid to those atoms.", "Electrons between the atoms, as in an electride, count as an atom's unless the density has a maximum there."], "values": {"mean_charges_e": {"La": 1.64, "B": 1.2, "C": -2.27, "Br": -0.79}, "charges_of_unlike_sites_e": {"La1": 1.68, "La2": 1.61, "La3": 1.64}, "mean_basin_volumes_Å3": {"La": 22.6, "B": 8.6, "C": 19.0, "Br": 32.0}}, "structure": {"cell": {"a": 15.442, "b": 4.002, "c": 11.548}, "sites": [["La", "4c", 0.1371, 0.25, 0.1228], ["La", "4c", 0.3308, 0.25, 0.3005], ["La", "4c", 0.3394, 0.25, 0.9468], ["B", "4c", 0.2464, 0.25, 0.6245], ["C", "4c", 0.2685, 0.25, 0.4996], ["C", "4c", 0.2754, 0.25, 0.7473], ["Br", "4c", 0.0116, 0.25, 0.3653], ["Br", "4c", 0.0278, 0.25, 0.8848]], "relaxed_in": "r²SCAN", "starting_structure": "a measured one from the Crystallography Open Database"}, "ground_state": {"method": "r²SCAN", "program": "our DFT code", "energy_above_hull_meV_per_atom": 0, "magnetic_order": "none"}, "run_times": {"this_property": ["Our DFT code, r²SCAN single point with Bader charges (32 atoms, 144 k-points): 38 s on 16 vCPUs (AMD EPYC)."]}}